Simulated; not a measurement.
{"formula": "Ag3TiF8", "space_group": "C222", "property": "relaxed structure and formation energy", "method": {"name": "r²SCAN", "program": "dft", "known_error": "On oxides and halides in our tests, it missed measured formation enthalpies by 0.07 eV per atom and volumes by 1% on average. Its competing phases and elements may have used any of our builds. Put on one zero, their energies agreed within 0.13 meV per atom in nine of ten, but about one magnetic run in fifty ended in another state."}, "notes": ["A learned potential took the relaxation's first steps, and DFT finished it. No distortion of lower symmetry was looked for, except any that an order of spins or orbitals brings, so the crystal may be unstable against one.", "The hull is built from a list of measured and predicted phases of these elements, in the same method. Most of those were relaxed by a learned potential and then loosely by DFT, which in a few left the potential's cell as it was.", "In our tests the cohesive energies of 22 transition metals missed by 0.4 eV per atom on average, and a compound carries its elements' errors in proportion.", "The states at the Fermi level are averaged over about 0.1 eV.", "A label such as Ag1 counts that element's sites, in the structure's order.", "The formation energy is relative to fcc Ag, ω-Ti (lower in r²SCAN than its usual form) and F₂ molecules.", "Our list of phases has no other structure of this formula, so none was compared.", "Without a U, r²SCAN can turn an insulating oxide or halide with moments into a metal.", "r²SCAN can give a metal moments that are too large, or that the real one lacks, and can choose the wrong order."], "caution": "Some of these results are doubtful; see the notes after them.", "structure": {"cell": {"a": 5.474, "b": 11.007, "c": 6.851}, "sites": [["Ag", "2a", 0, 0, 0], ["Ag", "4k", 0.25, 0.25, 0.7582], ["Ti", "2d", 0, 0, 0.5], ["F", "4g", 0, 0.1952, 0], ["F", "4h", 0, 0.1745, 0.5], ["F", "8l", 0.235, 0.0158, 0.6943]], "relaxed_in": "r²SCAN", "before_relaxation": {"source": "a calculated one from the Alexandria database", "space_group": "C222", "cell": {"a": 5.564, "b": 11.27, "c": 6.945}, "sites": [["Ag", "2a", 0, 0, 0], ["Ag", "4k", 0.25, 0.25, 0.7578], ["Ti", "2d", 0, 0, 0.5], ["F", "4g", 0, 0.1936, 0], ["F", "4h", 0, 0.1731, 0.5], ["F", "8l", 0.2341, 0.0168, 0.693]]}}, "values": {"formation_energy_eV_per_atom": -2.211, "energy_above_hull_meV_per_atom": 73, "cohesive_energy_eV_per_atom": 3.9, "band_gap_eV": 0.0, "states_at_fermi_level_per_eV_per_atom": 0.4, "unenhanced_sommerfeld_coefficient_mJ_per_K2_per_mol_of_atoms": 0.94, "density_g_per_cm3": 4.21, "volume_Å3_per_atom": 17.2, "magnetic_order": "ferromagnetic", "kind_of_order_is_decided_in_this_method": false, "net_moment_μB_per_formula_unit": 1.0, "dimensions_of_bonding": 3, "is_polar": false, "nearest_neighbours_Å": {"Ti–F": 1.86, "Ag–F": 2.15}, "neighbours": {"Ag1": "6 F (2 at 2.15 and 4 at 2.46 Å, the nearest two 180° apart)", "Ag2": "6 F (2 at 2.23, 2 at 2.39 and 2 at 2.62 Å)", "Ti": "6 F (4 at 1.86 and 2 at 1.92 Å) [TiF₆ octahedron, angles 85 to 95°]", "F1": "3 Ag (1 at 2.15 and 2 at 2.23 Å)", "F2": "1 Ti at 1.92 Å and 2 Ag at 2.39 Å", "F3": "1 Ti at 1.86 Å and 2 Ag at 2.46 and 2.62 Å"}, "shortest_distances_of_other_pairs_Å": {"Ag–Ti": 3.43, "Ag–Ag": 3.49}, "lowest_mixture_of_other_formulas": [{"formula": "Ag2TiF6", "space_group": "P-31m", "share_of_atoms": 0.75, "formation_energy_eV_per_atom": -2.602, "structure_is_by_analogy": true}, {"formula": "AgF2", "space_group": "Pbca", "share_of_atoms": 0.25, "formation_energy_eV_per_atom": -1.328, "structure_is_from": "the Materials Project"}], "energy_above_that_mixture_meV_per_atom": 73}, "notes_on_the_results": {"notes": ["In a separate calculation of its elastic constants at 0 K, a strain lowered the structure's energy, so it came out mechanically unstable. These values are for it undistorted.", "Through its 6 F, Ag1 shares edges with 4 Ag and 2 Ti. Through its 6 F, Ag2 shares edges with 2 Ag and 2 Ti, and corners with 4 Ag (Ag–F–Ag 139 to 149°). Through its 6 F, Ti shares edges with 6 Ag.", "The magnetic order is undecided, since the lowest states are too close to rank with confidence.", "Its Fermi level lies about 0.4 eV below a gap of about 1.9 eV, with 1 hole between them for every 12 atoms."]}, "run_times": {"relaxation_and_ground_state": ["The learned potential PET-MAD, first guess at the structure, which DFT may not use (12 atoms): 12 s on 4 vCPUs (Intel Xeon).", "r²SCAN single point, 8 runs (12 atoms): from 19 s (144 k-points, light settings) to 70 s (144 k-points, spin-polarised, light settings) on 4 vCPUs (AMD EPYC), summing to 4.9 min.", "r²SCAN single point, 8 runs (spin-polarised): from 15 s (12 atoms, 144 k-points, light settings) to 62 s (24 atoms, 240 k-points) on 16 vCPUs (AMD EPYC), summing to 4.0 min.", "r²SCAN relaxation (12 atoms, 240 k-points, spin-polarised, 7 steps): 34 s on 16 vCPUs (AMD EPYC).", "r²SCAN single point with band energies, 2 runs (12 atoms, 480 k-points, spin-polarised): 26 s (bands at 15 k-points) and 41 s (bands at 193 k-points) on 16 vCPUs (AMD EPYC).", "Together these used 1.8 vCPU-hours."]}}